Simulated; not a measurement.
{"formula": "MgRuP", "space_group": "Pnma", "property": "electric field gradients and quadrupole couplings", "method": {"name": "r²SCAN", "program": "dft", "known_error": "In our tests on 74 crystals, 83 quadrupole couplings of various elements lay typically 10% from the measured ones, and within 25% four times in five, though small ones can be far off."}, "notes": ["The gradients are for atoms at rest. Vzz is the tensor's principal value of largest size. A coupling is the size of eQVzz/h, for the isotope's tabulated quadrupole moment Q (Stone, IAEA, INDC(NDS)-0833, 2021)."], "caution": "Some of these results are doubtful; see the notes after them.", "values": {"sites": {"Mg": {"Vzz_1e21_V_per_m2": -1.08, "asymmetry": 0.1, "Vzz_axis": "towards a neighbouring Ru", "isotope": "25Mg", "quadrupole_coupling_size_MHz": 5.18, "highest_NQR_line_MHz": 1.55}, "Ru": {"Vzz_1e21_V_per_m2": -2.73, "asymmetry": 0.62, "isotope": "101Ru", "quadrupole_coupling_size_MHz": 30.4, "highest_NQR_line_MHz": 8.55}, "P": {"Vzz_1e21_V_per_m2": 4.09, "asymmetry": 0.57}}}, "structure": {"cell": {"a": 6.493, "b": 3.885, "c": 6.942}, "sites": [["Mg", "4c", 0.0172, 0.25, 0.1666], ["Ru", "4c", 0.1523, 0.25, 0.5487], ["P", "4c", 0.2935, 0.25, 0.8683]], "relaxed_in": "r²SCAN", "starting_structure": "a calculated one from the Open Quantum Materials Database"}, "ground_state": {"method": "r²SCAN", "program": "dft", "energy_above_hull_meV_per_atom": 0, "magnetic_order": "none"}, "notes_on_the_results": {"notes": ["Among the atoms of Mg, Vzz lies along 2 different directions.", "At Ru and P, a coarser mesh of k-points may change the gradient by up to a quarter, or by 0.04 × 10²¹ V/m² where it is small."]}, "run_times": {"this_property": ["r²SCAN single point with electric field gradients, 2 runs (12 atoms): 8 s (540 k-points) and 11 s (1,078 k-points) on 16 vCPUs (AMD EPYC)."]}}